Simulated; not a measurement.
{"material": "Ta₃Sb on AlGaN₂(0001)", "family": "contacts to nitride semiconductors", "design": {"semiconductor": "AlGaN2", "face": "(0001)", "contact": "Ta3Sb"}, "name": "Ta₃Sb on AlGaN₂(0001)", "semiconductor": "AlGaN2", "semiconductor_face": "(0001)", "contact": "Ta3Sb", "contact_structure": "relaxed from COD 1538657", "contact_space_group": "Pm-3n", "spin": "none, so any magnetic order is left out", "terminating_element": null, "segregated_element": null, "method": "Periodic cells of alternating semiconductor and contact, each with two interfaces and its own orientation of the contact, which takes the strain. The learned potential PET-MAD chose each cell's endings and arrangement. Our DFT code then relaxed all but the semiconductor's middle in r²SCAN (PAW, 480 eV). A barrier joins r²SCAN's Fermi level to the bulk's HSE06 band edges through the electrostatic potential in that middle, with spin–orbit coupling in the valence edge. It is the named face's, and the interface energy is the mean of that face's and the opposite one's. The interface energy is against the bulk semiconductor and the strained contact, whose strain energy is the learned potential's, at the chemical potentials given, which are in the middle of any range that is left free, and against the pure element for any added atoms. That with no reservoir has each cell at the potentials that favour it least, of those that the two crystals allow with the difference between the two mixed elements held as given. A relaxation has settled once its forces are under 0.12 eV/Å and the next step promises under 0.03 eV, or once they are under 0.35 eV/Å and two steps have gained under 0.03 eV.", "check_against_measurements": {"summary": "This method failed its comparison with measurements on such contacts. Against published electron barriers of 13 contacts on GaN and AlN, it was 1.16 eV off (root mean square), though studies of n-type and p-type layers differ by more than that among themselves. Within one study, the difference between two contacts was 1.00 eV off, which is worse than the 0.42 eV of predicting none. AlGaN₂, BN, most compounds and interface energies are unchecked. That comparison came before the search was made to favour stoichiometric faces, and a rerun of most of its cases was still worse than predicting none. The calculated gaps of GaN and AlN are 3.15 and 5.61 eV, against a measured 3.43 (Liu et al., MRS Proceedings) and 6.02 (Physical Review B 82, 075208, 2010). So these values are this method's, and aren't known to be a real contact's.", "properties": {}}, "notes": ["across this face the ordered alloy is a stack of pure planes, and each face is tried with only three of its four endings, so which parent compound's layer the contact meets, and a surplus of up to a plane, needn't be a preference", "on this polar face the barrier is rough, as the potential's slope in the semiconductor's middle is followed in a straight line to the face", "every interface is clean and at 0 K; the search lets the outer 3 to 4 Å of each crystal mix, which for a reactive metal can take up most or all of the contact, as that may be only 11 Å thick", "the search is short and can miss the lowest arrangement, and the barriers have no image lowering or band bending", "the k-mesh is shifted to leave out the zone's centre, so states at a band's very edge aren't sampled; a negative barrier means that the Fermi level lies in the band, and its size is rough", "VASP supplied the band edges' small steps from the k-mesh to the true extrema, and the spin–orbit shift", "the two mixed elements' chemical potentials differ as the energies of formation of AlN and GaN do, or as nearly as the contact allows", "in choosing the cells, any more or less N than a stoichiometric face has was priced at whichever end of the semiconductor's range of chemical potentials favours it least", "AlGaN₂ is an ordered crystal, which stands for the alloy with equal parts", "the search could add or remove outer atoms, so the element that meets the contact needn't be the one that usually ends this face"], "caution": "Some of these results are doubtful; see the notes after them.", "electron_barrier_eV": 1.29, "hole_barrier_eV": 2.89, "hse06_band_gap_eV": 4.18, "interface_energy_J_per_m2": 0.44, "interface_energy_with_no_reservoir_J_per_m2": 1.1, "values_are": "means over the cells", "cells_without_a_result": 0, "barrier_standard_error_eV": 0.27, "barrier_standard_error_is": "from the 0.27 eV by which such a contact's cells usually scatter", "chemical_potentials_against_the_elements_eV": {"Al": -2.6, "Ga": -0.65, "N": -0.65, "Ta": -0.11, "Sb": -0.33}, "cells": [{"contact_face": "(210)", "contact_strains_percent": [6.8, 3.4], "area_angstrom2": 68.5, "formula": "Al32Ga40N80Sb11Ta37", "electron_barrier_eV": 1.29, "hole_barrier_eV": 2.89, "interface_energy_J_per_m2": 0.44, "rough_electron_barrier_at_the_opposite_face_eV": 0.95, "k_mesh": [6, 2, 1], "largest_force_eV_per_angstrom": 0.097, "relaxation_settled": true, "thickest_mixed_layer_angstrom": 1.8, "contact_atoms": 48, "contact_atoms_over_3.6_angstrom_from_the_semiconductors": 22, "structure_from_the_learned_potential": {"lattice_angstrom": [[0.0, 5.448, 0.0], [-12.582, 0.0, 0.0], [0.489, -1.31, 37.669]], "species": ["Ta", "Ta", "Sb", "Ta", "Ta", "Ta", "Sb", "N", "Sb", "Ta", "Ta", "Ta", "Ta", "Ta", "Ta", "N", "N", "N", "N", "N", "N", "N", "Ga", "Ga", "Ga", "Ga", "Ga", "Ga", "Ga", "Ga", "N", "N", "N", "N", "N", "N", "N", "N", "Al", "Al", "Al", "Al", "Al", "Al", "Al", "Al", "N", "N", "N", "N", "N", "N", "N", "N", "Ga", "Ga", "Ga", "Ga", "Ga", "Ga", "Ga", "Ga", "N", "N", "N", "N", "N", "N", "N", "N", "Al", "Al", "Al", "Al", "Al", "Al", "Al", "Al", "N", "N", "N", "N", "N", "N", "N", "N", "Ga", "Ga", "Ga", "Ga", "Ga", "Ga", "Ga", "Ga", "N", "N", "N", "N", "N", "N", "N", "N", "Al", "Al", "Al", "Al", "Al", "Al", "Al", "Al", "N", "N", "N", "N", "N", "N", "N", "N", "Ga", "Ga", "Ga", "Ga", "Ga", "Ga", "Ga", "Ga", "Al", "N", "N", "N", "N", "N", "N", "N", "N", "Al", "Al", "Al", "Al", "Al", "Al", "Al", "N", "N", "Ga", "N", "N", "N", "N", "Ga", "N", "Ga", "N", "Ga", "Ga", "Ga", "Ga", "Ga", "N", "N", "N", "N", "N", "Ta", "N", "Ta", "Ta", "Ta", "Ta", "N", "Ta", "Ta", "Sb", "N", "Sb", "Ta", "Ta", "Ta", "Sb", "Ta", "Ta", "Ta", "Sb", "Ta", "Ta", "Ta", "Sb", "Ta", "Ta", "Ta", "Sb", "Ta", "Ta", "Ta", "Sb", "Ta", "Ta", "Ta", "Sb", "Ta"], "cartesian_positions_angstrom": [[-9.004, 5.009, -14.842], [-9.078, 2.324, -14.765], [-3.1, 0.989, -14.742], [-6.176, 0.974, -14.589], [-0.063, 0.957, -14.464], [-1.833, 3.758, -13.977], [-6.745, 3.65, -13.555], [-0.448, 2.483, -13.028], [-10.347, 0.81, -12.73], [-4.308, 2.494, -12.571], [-4.464, 5.276, -12.43], [-12.199, 4.192, -12.297], [-7.566, 0.683, -12.233], [-1.706, 1.069, -12.188], [-9.284, 3.552, -12.071], [-0.168, 5.44, -10.69], [-6.106, 0.022, -10.704], [-7.994, 2.296, -10.713], [-11.001, 3.049, -10.636], [-3.168, 5.445, -10.59], [-4.702, 2.743, -10.518], [-1.582, 2.583, -10.455], [-7.836, 4.49, -10.019], [-1.648, 4.423, -9.892], [-12.49, 1.854, -9.879], [-6.267, 1.801, -9.876], [-9.647, 1.648, -9.808], [-10.904, 4.845, -9.776], [-4.69, 4.504, -9.76], [-3.165, 1.772, -9.761], [-7.848, 4.54, -8.039], [-1.585, 4.528, -7.937], [-12.549, 1.809, -7.928], [-6.295, 1.817, -7.943], [-4.721, 4.534, -7.87], [-11.018, 4.547, -7.858], [-9.435, 1.843, -7.874], [-3.162, 1.798, -7.849], [-1.56, 2.714, -7.322], [-7.866, 2.735, -7.344], [-9.431, 0.01, -7.312], [-0.011, 5.445, -7.309], [-6.303, 0.005, -7.328], [-11.006, 2.735, -7.289], [-3.135, 5.433, -7.276], [-4.728, 2.708, -7.278], [-9.422, -0.0, -5.441], [-11.012, 2.726, -5.42], [-6.302, 5.451, -5.457], [-7.857, 2.738, -5.462], [-3.146, 5.439, -5.416], [-4.727, 2.721, -5.42], [-0.01, 0.002, -5.436], [-1.57, 2.722, -5.445], [-11.009, 4.547, -4.753], [-12.582, 1.816, -4.745], [-7.863, 4.54, -4.744], [-9.43, 1.822, -4.756], [-4.727, 4.542, -4.745], [-6.301, 1.817, -4.748], [-1.57, 4.533, -4.742], [-3.142, 1.816, -4.747], [-11.009, 4.54, -2.798], [-12.582, 1.816, -2.798], [-7.864, 4.54, -2.798], [-9.436, 1.816, -2.798], [-4.718, 4.54, -2.798], [-6.291, 1.816, -2.798], [-1.573, 4.54, -2.798], [-3.145, 1.816, -2.798], [-9.436, 0.0, -2.226], [-11.009, 2.724, -2.226], [-6.291, 5.448, -2.226], [-7.864, 2.724, -2.226], [-3.145, 5.448, -2.226], [-4.718, 2.724, -2.226], [0.0, 0.0, -2.226], [-1.573, 2.724, -2.226], [-9.436, 0.0, -0.334], [-11.009, 2.724, -0.334], [-6.291, 5.448, -0.334], [-7.864, 2.724, -0.334], [-3.145, 5.448, -0.334], [-4.718, 2.724, -0.334], [0.0, 0.0, -0.334], [-1.573, 2.724, -0.334], [-11.009, 4.54, 0.334], [-12.582, 1.816, 0.334], [-7.864, 4.54, 0.334], [-9.436, 1.816, 0.334], [-4.718, 4.54, 0.334], [-6.291, 1.816, 0.334], [-1.573, 4.54, 0.334], [-3.145, 1.816, 0.334], [-11.009, 4.54, 2.3], [-12.582, 1.816, 2.3], [-7.864, 4.54, 2.3], [-9.436, 1.816, 2.3], [-4.718, 4.54, 2.3], [-6.291, 1.816, 2.3], [-1.573, 4.54, 2.3], [-3.145, 1.816, 2.3], [-9.436, 0.0, 2.872], [-11.009, 2.724, 2.872], [-6.291, 5.448, 2.872], [-7.864, 2.724, 2.872], [-3.145, 5.448, 2.872], [-4.718, 2.724, 2.872], [0.0, 0.0, 2.872], [-1.573, 2.724, 2.872], [-9.432, -0.006, 4.762], [-11.006, 2.718, 4.771], [-6.296, 5.454, 4.786], [-7.86, 2.724, 4.79], [-3.15, 5.458, 4.774], [-4.72, 2.727, 4.786], [-0.003, -0.004, 4.776], [-1.58, 2.725, 4.768], [-11.001, 4.538, 5.406], [-12.589, 1.82, 5.406], [-7.87, 4.545, 5.426], [-9.437, 1.8, 5.411], [-4.716, 4.549, 5.414], [-6.287, 1.819, 5.432], [-1.583, 4.537, 5.414], [-3.141, 1.823, 5.43], [-1.558, 2.735, 7.974], [-10.99, 4.529, 7.376], [-4.715, 4.56, 7.393], [-12.591, 1.82, 7.38], [-9.433, 1.777, 7.388], [-7.871, 4.542, 7.42], [-3.14, 1.838, 7.427], [-6.278, 1.821, 7.471], [-1.595, 4.535, 7.392], [-12.583, -0.017, 7.874], [-10.999, 2.709, 7.9], [-7.901, 2.723, 7.918], [-3.148, 0.02, 7.958], [-4.69, 2.773, 7.946], [-6.286, 5.42, 7.952], [-9.45, 5.428, 8.003], [-12.587, 5.399, 9.732], [-10.971, 2.678, 9.775], [-1.581, 4.649, 10.532], [-7.904, 2.71, 9.83], [-3.176, 0.058, 9.867], [-4.728, 2.825, 9.905], [-6.282, 5.433, 9.898], [-6.298, 1.836, 10.129], [-9.467, 5.388, 9.988], [-12.493, 1.718, 10.359], [-1.545, 2.706, 9.939], [-9.454, 1.791, 10.545], [-11.107, 4.447, 10.511], [-3.189, 1.86, 10.52], [-7.857, 4.497, 10.566], [-4.682, 4.621, 10.677], [-11.884, 4.071, 12.256], [-12.493, 1.504, 12.302], [-9.49, 2.156, 12.425], [-7.389, 4.151, 12.403], [-3.151, 2.202, 12.41], [-1.247, 3.095, 12.574], [-4.515, 4.947, 12.609], [-11.112, 2.585, 13.477], [-0.072, 5.422, 13.581], [-6.214, 5.056, 13.674], [-8.201, 2.917, 13.711], [-1.92, 4.626, 13.988], [-3.285, 0.797, 13.841], [-3.66, 3.521, 13.987], [-9.899, 5.131, 14.231], [-7.194, 1.248, 14.374], [-1.007, 2.194, 15.307], [-6.032, 2.554, 15.54], [-1.578, 4.972, 16.117], [-7.748, 5.201, 16.066], [-4.674, 5.147, 16.224], [-11.212, 1.035, 16.302], [-11.289, 3.742, 16.294], [-3.562, 2.365, 16.71], [-8.695, 2.496, 17.216], [-1.129, 2.401, 18.062], [-9.36, 5.171, 18.37], [-6.178, 1.092, 18.348], [-12.429, 5.136, 18.579], [-6.143, 3.79, 18.372], [-2.884, 5.111, 18.501], [-11.175, 2.403, 19.047], [-3.669, 2.4, 19.589], [-8.704, 2.408, 20.13], [-4.419, 5.131, 20.673], [-1.122, 1.061, 20.83], [-7.432, 5.153, 20.597], [-1.138, 3.76, 20.822], [-10.52, 5.144, 20.841], [-6.203, 2.424, 21.209], [-11.155, 2.434, 21.946], [-3.789, 2.451, 22.455]]}, "structure_relaxed_in_r2scan": {"lattice_angstrom": [[0.0, 5.448, 0.0], [-12.582, 0.0, 0.0], [0.52, -1.308, 37.744]], "species": ["Ta", "Ta", "Sb", "Ta", "Ta", "Ta", "Sb", "N", "Sb", "Ta", "Ta", "Ta", "Ta", "Ta", "Ta", "N", "N", "N", "N", "N", "N", "N", "Ga", "Ga", "Ga", "Ga", "Ga", "Ga", "Ga", "Ga", "N", "N", "N", "N", "N", "N", "N", "N", "Al", "Al", "Al", "Al", "Al", "Al", "Al", "Al", "N", "N", "N", "N", "N", "N", "N", "N", "Ga", "Ga", "Ga", "Ga", "Ga", "Ga", "Ga", "Ga", "N", "N", "N", "N", "N", "N", "N", "N", "Al", "Al", "Al", "Al", "Al", "Al", "Al", "Al", "N", "N", "N", "N", "N", "N", "N", "N", "Ga", "Ga", "Ga", "Ga", "Ga", "Ga", "Ga", "Ga", "N", "N", "N", "N", "N", "N", "N", "N", "Al", "Al", "Al", "Al", "Al", "Al", "Al", "Al", "N", "N", "N", "N", "N", "N", "N", "N", "Ga", "Ga", "Ga", "Ga", "Ga", "Ga", "Ga", "Ga", "Al", "N", "N", "N", "N", "N", "N", "N", "N", "Al", "Al", "Al", "Al", "Al", "Al", "Al", "N", "N", "Ga", "N", "N", "N", "N", "Ga", "N", "Ga", "N", "Ga", "Ga", "Ga", "Ga", "Ga", "N", "N", "N", "N", "N", "Ta", "N", "Ta", "Ta", "Ta", "Ta", "N", "Ta", "Ta", "Sb", "N", "Sb", "Ta", "Ta", "Ta", "Sb", "Ta", "Ta", "Ta", "Sb", "Ta", "Ta", "Ta", "Sb", "Ta", "Ta", "Ta", "Sb", "Ta", "Ta", "Ta", "Sb", "Ta", "Ta", "Ta", "Sb", "Ta"], "cartesian_positions_angstrom": [[-9.036, 5.02, -14.86], [-9.096, 2.35, -14.807], [-3.091, 0.975, -14.75], [-6.131, 0.989, -14.615], [-0.084, 0.971, -14.464], [-1.845, 3.7, -13.997], [-6.73, 3.672, -13.645], [-0.432, 2.509, -12.966], [-10.324, 0.847, -12.758], [-4.314, 2.48, -12.577], [-4.448, 5.236, -12.432], [-12.154, 4.228, -12.354], [-7.533, 0.634, -12.249], [-1.728, 1.11, -12.207], [-9.25, 3.554, -12.086], [-0.184, 5.442, -10.735], [-6.13, 0.006, -10.643], [-8.007, 2.247, -10.695], [-11.024, 3.101, -10.614], [-3.18, 5.442, -10.557], [-4.71, 2.727, -10.496], [-1.58, 2.568, -10.398], [-7.878, 4.481, -10.021], [-1.636, 4.42, -9.92], [-12.467, 1.863, -9.897], [-6.285, 1.8, -9.872], [-9.681, 1.643, -9.822], [-10.878, 4.874, -9.788], [-4.702, 4.496, -9.762], [-3.176, 1.77, -9.756], [-7.852, 4.539, -8.005], [-1.581, 4.534, -7.923], [-12.549, 1.808, -7.904], [-6.296, 1.817, -7.909], [-4.721, 4.53, -7.85], [-11.018, 4.55, -7.829], [-9.438, 1.846, -7.851], [-3.167, 1.796, -7.82], [-1.556, 2.715, -7.344], [-7.872, 2.736, -7.348], [-9.435, 0.014, -7.326], [-0.008, 5.448, -7.318], [-6.306, 0.001, -7.336], [-11.008, 2.738, -7.296], [-3.132, 5.43, -7.286], [-4.731, 2.706, -7.279], [-9.42, 0.0, -5.428], [-11.01, 2.726, -5.403], [-6.298, 5.449, -5.44], [-7.857, 2.736, -5.442], [-3.145, 5.437, -5.404], [-4.725, 2.721, -5.401], [-0.01, 0.002, -5.419], [-1.568, 2.721, -5.437], [-11.007, 4.547, -4.767], [-12.583, 1.816, -4.757], [-7.862, 4.54, -4.755], [-9.431, 1.821, -4.768], [-4.726, 4.541, -4.756], [-6.301, 1.815, -4.758], [-1.568, 4.53, -4.754], [-3.138, 1.814, -4.761], [-11.009, 4.54, -2.798], [-12.582, 1.816, -2.798], [-7.864, 4.54, -2.798], [-9.436, 1.816, -2.798], [-4.718, 4.54, -2.798], [-6.291, 1.816, -2.798], [-1.573, 4.54, -2.798], [-3.145, 1.816, -2.798], [-9.436, 0.0, -2.226], [-11.009, 2.724, -2.226], [-6.291, 5.448, -2.226], [-7.864, 2.724, -2.226], [-3.145, 5.448, -2.226], [-4.718, 2.724, -2.226], [0.0, 0.0, -2.226], [-1.573, 2.724, -2.226], [-9.436, 0.0, -0.334], [-11.009, 2.724, -0.334], [-6.291, 5.448, -0.334], [-7.864, 2.724, -0.334], [-3.145, 5.448, -0.334], [-4.718, 2.724, -0.334], [0.0, 0.0, -0.334], [-1.573, 2.724, -0.334], [-11.009, 4.54, 0.334], [-12.582, 1.816, 0.334], [-7.864, 4.54, 0.334], [-9.436, 1.816, 0.334], [-4.718, 4.54, 0.334], [-6.291, 1.816, 0.334], [-1.573, 4.54, 0.334], [-3.145, 1.816, 0.334], [-11.009, 4.54, 2.3], [-12.582, 1.816, 2.3], [-7.864, 4.54, 2.3], [-9.436, 1.816, 2.3], [-4.718, 4.54, 2.3], [-6.291, 1.816, 2.3], [-1.573, 4.54, 2.3], [-3.145, 1.816, 2.3], [-9.436, 0.0, 2.872], [-11.009, 2.724, 2.872], [-6.291, 5.448, 2.872], [-7.864, 2.724, 2.872], [-3.145, 5.448, 2.872], [-4.718, 2.724, 2.872], [0.0, 0.0, 2.872], [-1.573, 2.724, 2.872], [-9.432, -0.008, 4.756], [-11.002, 2.716, 4.759], [-6.299, 5.452, 4.772], [-7.862, 2.723, 4.778], [-3.153, 5.454, 4.759], [-4.725, 2.725, 4.769], [0.001, -0.009, 4.76], [-1.579, 2.721, 4.752], [-11.0, 4.533, 5.424], [-12.585, 1.815, 5.41], [-7.871, 4.542, 5.445], [-9.437, 1.797, 5.432], [-4.722, 4.546, 5.425], [-6.29, 1.816, 5.447], [-1.583, 4.536, 5.416], [-3.146, 1.821, 5.432], [-1.559, 2.727, 7.972], [-10.996, 4.52, 7.374], [-4.725, 4.556, 7.38], [-12.587, 1.808, 7.35], [-9.437, 1.776, 7.39], [-7.874, 4.538, 7.418], [-3.15, 1.836, 7.39], [-6.289, 1.817, 7.438], [-1.597, 4.535, 7.36], [-12.592, -0.022, 7.905], [-11.011, 2.698, 7.938], [-7.901, 2.72, 7.956], [-3.15, 0.018, 7.969], [-4.7, 2.764, 7.966], [-6.291, 5.424, 7.988], [-9.455, 5.422, 8.045], [-12.599, 5.388, 9.742], [-10.992, 2.656, 9.797], [-1.611, 4.612, 10.574], [-7.909, 2.712, 9.85], [-3.188, 0.059, 9.839], [-4.734, 2.822, 9.892], [-6.292, 5.445, 9.911], [-6.299, 1.849, 10.218], [-9.469, 5.379, 9.997], [-12.53, 1.702, 10.415], [-1.539, 2.689, 9.855], [-9.467, 1.788, 10.593], [-11.127, 4.436, 10.536], [-3.163, 1.862, 10.517], [-7.856, 4.497, 10.634], [-4.675, 4.626, 10.694], [-11.886, 4.062, 12.274], [-12.55, 1.474, 12.372], [-9.501, 2.163, 12.452], [-7.359, 4.179, 12.454], [-3.102, 2.201, 12.396], [-1.231, 3.112, 12.646], [-4.51, 4.928, 12.602], [-11.108, 2.626, 13.557], [0.022, 5.388, 13.646], [-6.156, 5.124, 13.74], [-8.225, 2.958, 13.733], [-1.89, 4.74, 13.986], [-3.38, 0.913, 13.908], [-3.644, 3.612, 14.039], [-9.855, 5.139, 14.358], [-7.252, 1.29, 14.436], [-0.994, 2.256, 15.348], [-5.972, 2.488, 15.55], [-1.603, 5.01, 16.161], [-7.692, 5.24, 16.131], [-4.675, 5.15, 16.304], [-11.198, 1.067, 16.395], [-11.274, 3.758, 16.37], [-3.503, 2.392, 16.78], [-8.642, 2.524, 17.292], [-1.088, 2.433, 18.115], [-9.324, 5.196, 18.454], [-6.142, 1.099, 18.413], [-12.397, 5.151, 18.652], [-6.1, 3.801, 18.439], [-2.848, 5.13, 18.563], [-11.15, 2.415, 19.107], [-3.646, 2.403, 19.638], [-8.68, 2.41, 20.199], [-4.397, 5.127, 20.734], [-1.132, 1.091, 20.883], [-7.389, 5.153, 20.662], [-1.143, 3.795, 20.868], [-10.499, 5.182, 20.917], [-6.17, 2.422, 21.237], [-11.177, 2.473, 21.992], [-3.769, 2.456, 22.476]]}}], "notes_on_the_results": {"notes": ["in cell 1 one or more of the contact's atoms have at least four N neighbours, as in their nitride, which the mixed layer's thickness can miss; the barrier is that of this reacted interface", "in cell 1 the two interfaces together hold much more N than the semiconductor's formula gives, as the search could add and remove atoms; a real contact with less N to draw on could have another barrier", "in its cell the two crystals have mixed, so the interface isn't abrupt: the barrier there is that of the mixed layer found, and not of the contact's own crystal and face, and the interface energy includes the heat of that reaction, as far as this thin cell and short search let it go", "the search could add or remove atoms at the chemical potentials given, as if from a reservoir, and the interface energy includes what that gained; had the two crystals been their only source, with pure elements left over or the alloy's proportions shifted, the same cells would give 1.10 J/m², or less if those elements reacted in turn"]}, "run_times": ["structure search with the learned potential PET-MAD (200 atoms): 1,023 s on 16 vCPUs (AMD EPYC).", "r²SCAN relaxation in our DFT code (200 atoms): 908 s on 16 vCPUs (AMD EPYC).", "r²SCAN single point in our DFT code (200 atoms): 1,070 s on 16 vCPUs (AMD EPYC)."]}